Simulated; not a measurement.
{"formula": "C8H12CuN4O6V2", "space_group": "P2_1/c", "property": "one free layer's structure and bands, and the energy to peel it off the crystal", "method": {"name": "r²SCAN+rVV10, with HSE06 for the gap that is marked so", "program": "dft", "known_error": "Layers with moments or a Hubbard U are all but untested against measurement, and in our tests of r²SCAN+rVV10 on others its exfoliation energies lay within the wide scatter of measurements for three crystals and 35% under the one measurement for a fourth, the gaps of 11 monolayers were on average a fifth narrower than tunnelling spectra give on a substrate (which itself narrows them), and the ionisation energies of three dichalcogenides were within 0.15 eV of the usual values on a substrate, so that with the narrow gaps their affinities came out 0.4 to 0.6 eV too large, while wide-gap BN's ionisation energy was 1.5 eV too small. Those tests were all without HSE06."}, "notes": ["The layer's values leave out spin–orbit coupling.", "The free layer keeps the order of spins that it has within the crystal, and no other was tried.", "The shortest contact between the crystal's layers is O–H.", "The layer was relaxed with about 14 Å of vacuum between its images, keeping its symmetry, and wasn't tested for distortions or unstable vibrations. Its cell is converged to about 0.3% by its stress, with any steps made between relaxations in fixed cells.", "The space group and the ground state are the bulk crystal's, as are the sizes of the errors in the later notes, though their warnings about the method hold for the layer too.", "The remaining notes are on the crystal's structure and ground state.", "r²SCAN binds monovalent Cu in oxides too weakly against divalent Cu and the metal, by about 0.1 eV for each Cu atom in our test against measurement. So it makes Cu₂O unstable against CuO and Cu, though the real one is stable.", "Without a U, the gap in r²SCAN+rVV10 of a compound with moments on an open d shell can be several times too narrow.", "r²SCAN+rVV10 can choose the wrong magnetic order, or give one to a crystal that really has none."], "caution": "Some of these results are doubtful; see the notes after them.", "structure": {"free_layer": {"layer_group_in_its_standard_setting": "p2_1/b11", "cell": {"a": 5.319, "b": 17.0, "gamma": 90.0}, "columns": ["element", "x", "y", "height_Å", "moment_within_its_sphere_μB"], "atoms": [["Cu", 0.0, 0.0, 0.0, 0.66], ["Cu", 0.5, 0.5, 0.0, 0.66], ["V", 0.0107, 0.8013, -0.477, 0.01], ["V", 0.4893, 0.3013, -0.477, 0.01], ["V", 0.5107, 0.6987, 0.477, 0.01], ["V", 0.9893, 0.1987, 0.477, 0.01], ["C", 0.2405, 0.6164, -3.171, 0.0], ["C", 0.2595, 0.1164, -3.171, 0.0], ["C", 0.1375, 0.4785, -2.406, 0.0], ["C", 0.3625, 0.9785, -2.406, 0.0], ["C", 0.6172, 0.0728, -1.756, 0.0], ["C", 0.8828, 0.5728, -1.756, 0.0], ["C", 0.5508, 0.9471, -1.645, 0.0], ["C", 0.9492, 0.4471, -1.645, 0.0], ["C", 0.0508, 0.5529, 1.645, 0.0], ["C", 0.4492, 0.0529, 1.645, 0.0], ["C", 0.1172, 0.4272, 1.756, 0.0], ["C", 0.3828, 0.9272, 1.756, 0.0], ["C", 0.6375, 0.0215, 2.406, 0.0], ["C", 0.8625, 0.5215, 2.406, 0.0], ["C", 0.7405, 0.8836, 3.171, 0.0], ["C", 0.7595, 0.3836, 3.171, 0.0], ["O", 0.1358, 0.8093, -1.933, 0.02], ["O", 0.3642, 0.3093, -1.933, 0.02], ["O", 0.7244, 0.7462, -0.64, 0.0], ["O", 0.7756, 0.2462, -0.64, 0.0], ["O", 0.0509, 0.1096, -0.18, 0.07], ["O", 0.4491, 0.6096, -0.18, 0.07], ["O", 0.5509, 0.3904, 0.18, 0.07], ["O", 0.9491, 0.8904, 0.18, 0.07], ["O", 0.2244, 0.7538, 0.64, 0.0], ["O", 0.2756, 0.2538, 0.64, 0.0], ["O", 0.6358, 0.6907, 1.933, 0.02], ["O", 0.8642, 0.1907, 1.933, 0.02], ["N", 0.0911, 0.558, -2.47, 0.0], ["N", 0.4089, 0.058, -2.47, 0.0], ["N", 0.7094, 0.0065, -1.244, 0.05], ["N", 0.7906, 0.5065, -1.244, 0.05], ["N", 0.2094, 0.4935, 1.244, 0.05], ["N", 0.2906, 0.9935, 1.244, 0.05], ["N", 0.5911, 0.942, 2.47, 0.0], ["N", 0.9089, 0.442, 2.47, 0.0], ["H", 0.2158, 0.61, -4.248, 0.0], ["H", 0.2842, 0.11, -4.248, 0.0], ["H", 0.0626, 0.1084, -2.911, 0.0], ["H", 0.4374, 0.6084, -2.911, 0.0], ["H", 0.2045, 0.951, -2.89, 0.0], ["H", 0.2955, 0.451, -2.89, 0.0], ["H", 0.1819, 0.675, -2.86, 0.0], ["H", 0.3181, 0.175, -2.86, 0.0], ["H", 0.6918, 0.1311, -1.611, 0.0], ["H", 0.8082, 0.6311, -1.611, 0.0], ["H", 0.5776, 0.8867, -1.359, 0.0], ["H", 0.9224, 0.3867, -1.359, 0.0], ["H", 0.0776, 0.6133, 1.359, 0.0], ["H", 0.4224, 0.1133, 1.359, 0.0], ["H", 0.1918, 0.3689, 1.611, 0.0], ["H", 0.3082, 0.8689, 1.611, 0.0], ["H", 0.6819, 0.825, 2.86, 0.0], ["H", 0.8181, 0.325, 2.86, 0.0], ["H", 0.7045, 0.549, 2.89, 0.0], ["H", 0.7955, 0.049, 2.89, 0.0], ["H", 0.5626, 0.3916, 2.911, 0.0], ["H", 0.9374, 0.8916, 2.911, 0.0], ["H", 0.7158, 0.89, 4.248, 0.0], ["H", 0.7842, 0.39, 4.248, 0.0]], "relaxed_in": "r²SCAN+rVV10"}, "bulk_crystal": {"cell": {"a": 7.568, "b": 5.28, "c": 16.891, "beta": 101.69}, "sites": [["Cu", "2a", 0, 0, 0], ["V", "4e", 0.0605, 0.0145, 0.8076], ["C", "4e", 0.2104, 0.5386, 0.9705], ["C", "4e", 0.2675, 0.6588, 0.0959], ["C", "4e", 0.3217, 0.139, 0.5136], ["C", "4e", 0.4701, 0.1824, 0.6613], ["O", "4e", 0.0306, 0.0631, 0.1131], ["O", "4e", 0.0911, 0.7318, 0.7528], ["O", "4e", 0.2546, 0.1481, 0.8368], ["N", "4e", 0.177, 0.7237, 0.0228], ["N", "4e", 0.356, 0.0593, 0.5925], ["H", "4e", 0.1523, 0.543, 0.907], ["H", "4e", 0.2673, 0.76, 0.1512], ["H", "4e", 0.3803, 0.1916, 0.9944], ["H", "4e", 0.3989, 0.1906, 0.7114], ["H", "4e", 0.4042, 0.577, 0.8207], ["H", "4e", 0.4987, 0.6268, 0.3558]], "relaxed_in": "r²SCAN+rVV10", "starting_structure": "a measured one from the Crystallography Open Database"}}, "values": {"exfoliation_energy_meV_per_Å2": 17.6, "exfoliation_energy_meV_per_atom": 24, "layer_band_gap_eV": 1.82, "layer_gap_is_direct": true, "layer_least_direct_gap_within_one_spin_eV": 2.12, "layer_valence_top_at": "Γ", "layer_conduction_bottom_at": "Γ", "layer_band_gap_hse06_eV": 3.51, "layer_ionisation_energy_eV": 5.31, "layer_electron_affinity_eV": 3.49, "layer_magnetic_order": "ferromagnetic", "layer_net_moment_μB_per_formula_unit": 1.0, "layer_thickness_between_outermost_nuclei_Å": 8.5, "layer_strain_when_freed_percent": {"least": 0.6, "greatest": 0.7}, "layer_spacing_in_the_crystal_Å": 7.41, "shortest_contact_between_layers_Å": 2.32}, "ground_state": {"method": "r²SCAN+rVV10", "program": "dft", "energy_above_hull_meV_per_atom": 178, "magnetic_order": "ferromagnetic", "kind_of_order_is_decided_in_this_method": false}, "notes_on_the_results": {"notes": ["The layer changes its shape when it's freed, with atoms moving by up to 0.9 Å.", "The edges of the layer's gap belong to opposite spins.", "Where the edges lie is less sure than the gap, since other valleys may come close.", "In HSE06, by the DFT code, at the same positions and without spin–orbit coupling, the layer's gap is 3.51 eV. The crystal's gap in HSE06 is 3.12 eV.", "The remaining notes are on the crystal's structure and ground state.", "The magnetic order is undecided, since the lowest states are too close to rank with confidence."]}, "run_times": {"this_property": ["r²SCAN+rVV10 single point, 10 runs (66 atoms, spin-polarised): from 30 s (40 k-points) to 56 s (10 k-points, cell with vacuum) on 16 vCPUs (AMD EPYC), summing to 6.7 min.", "r²SCAN+rVV10 relaxation in a fixed cell, 6 runs (66 atoms, spin-polarised): from 95 s (10 k-points, cell with vacuum, 8 steps) to 2.7 min (10 k-points, cell with vacuum, 11 steps) on 16 vCPUs (AMD EPYC), summing to 12 min.", "r²SCAN+rVV10 single point with band energies, 2 runs (66 atoms, 10 k-points, spin-polarised, cell with vacuum): 81 s (bands at 10 k-points) and 95 s (bands at 27 k-points) on 16 vCPUs (AMD EPYC).", "HSE06 single point with band energies, 2 runs (66 atoms, spin-polarised): 82 s (4 k-points, bands at 1 k-point, cell with vacuum) and 82 s (12 k-points, bands at 5 k-points) on 32 vCPUs (AMD EPYC).", "Together these used 7.2 vCPU-hours."]}}